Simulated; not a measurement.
{"formula": "Sr2InPuO6", "space_group": "P2_1/c", "property": "refractive index and optical absorption", "method": {"name": "r²SCAN by independent particles, moved to HSE06's gap, without excitons, local fields, phonons or spin–orbit coupling", "program": "dft", "known_error": "We have no test on magnets, and in our tests on 54 other crystals with direct gaps over 1.2 eV, it missed the refractive index measured below the gap by 3% on average."}, "notes": ["Spin–orbit coupling, which is left out, splits a partly filled f shell, and may change the gap and this spectrum markedly.", "The onsets share the error of HSE06's gap. We have no test on such magnets, and in our tests on four magnetic dioxides of actinides HSE06 missed the measured gap by 0.3 eV on average.", "Coordinates of k are in the reciprocal axes of the conventional cell.", "The remaining notes are on the crystal's structure and ground state.", "A partly filled 5f shell has several states in r²SCAN, and a calculation can end in one that is up to 0.1 eV per atom above the lowest, with another gap and another ranking of the magnetic orders.", "r²SCAN puts the filled 5f levels of plutonium too high and the empty ones too low, so the real gap may be much wider than r²SCAN's, as it was by 1.5 to 2 eV in our tests of three dioxides.", "r²SCAN can choose the wrong magnetic order, or give one to a crystal that really has none."], "caution": "Some of these results are doubtful; see the notes after them.", "values": {"refractive_index_at_long_wavelengths": 2.01, "electronic_permittivity": 4.05, "refractive_index_at_589_nm": 2.07, "refractive_index_at_589_nm_by_polarisation": {"at 8° from c": 2.05, "along b": 2.07, "nearly perpendicular to the bc plane": 2.08}, "birefringence_at_long_wavelengths": 0.023, "birefringence_at_589_nm": 0.028, "abbe_number": 24, "onset_of_direct_absorption_at_1_per_μm_eV": 3.44, "onset_above_band_gap_eV": 0.6, "onset_of_direct_absorption_at_10_per_μm_eV": 5.04, "direct_absorption_at_589_nm_per_μm": 0, "efficiency_of_an_ideal_solar_cell_0.5_μm_thick_by_direct_absorption_percent": 2.9}, "structure": {"cell": {"a": 5.86, "b": 5.96, "c": 10.171, "beta": 125.01}, "sites": [["Sr", "4e", 0.239, 0.0424, 0.749], ["In", "2a", 0, 0, 0], ["Pu", "2d", 0.5, 0, 0.5], ["O", "4e", 0.1636, 0.2047, 0.4549], ["O", "4e", 0.2484, 0.711, 0.4521], ["O", "4e", 0.3401, 0.029, 0.2518]], "relaxed_in": "r²SCAN", "starting_structure": "a calculated one from the Alexandria database"}, "ground_state": {"method": "r²SCAN", "program": "dft", "energy_above_hull_meV_per_atom": 1, "magnetic_order": "ferromagnetic"}, "notes_on_the_results": {"notes": ["Every transition is moved up by 1.68 eV, which makes the least direct gap 2.93 eV, as in HSE06. The band gap in HSE06 is 2.84 eV, and without phonons nothing is absorbed between the two.", "The transition across r²SCAN's least direct gap, at the zone-boundary point k = (0.5, 0, 0), is forbidden or nearly so: its Kane energy 2|p|²/m is under 0.01 eV. No transition at that point up to 3.0 eV higher has a mean Kane energy of 1 eV.", "Direct absorption that is under 1 per μm, but can still matter in a thick piece, begins at the least direct gap of 2.93 eV.", "Some polarisation reaches 1 per μm at 3.03 eV, and each has done so by 3.42 eV. But they don't all reach it at once until 3.57 eV.", "Up to 10 eV, the mean ε₂, smoothed by 0.1 eV, has peaks of 0.92 at 3.9 eV, 5.3 at 6.5 eV and 3.2 at 7.5 eV.", "Sunlight (AM1.5G) offers 2.8 mA/cm² above the band gap of 2.84 eV, of which a film 500 nm thick on a mirror, with no reflection at its front, absorbs 1.2 by direct transitions. With only the radiative loss of a perfect absorber with that gap, a film's efficiency would be 2.9%. That is as uncertain as the absorption near the edge.", "The shift exceeds the gap that it corrects, so the strength of the absorption near the edge is uncertain. Where that absorption is strong, the index is uncertain too, even at long wavelengths. In a magnet one shift for all transitions is crude, and those within an ion's own shell, which colour many such crystals, are missing. With Pu, spin–orbit coupling could lower the edge by anything from almost nothing to about 1.2 eV, and no value from this spectrum is corrected for that. If p, d or f levels of Pu form a band edge, spin–orbit coupling mixes them, which can brighten a weak or forbidden transition, though not one that parity forbids, and can shrink the spread between polarisations. r²SCAN misplaces the f levels of Pu, so the transitions from or to them are unreliable.", "The remaining notes are on the crystal's structure and ground state.", "The ground state's moments on plutonium are the spins alone, without the orbital moments that spin–orbit coupling brings. The real moments on plutonium, and their order, may be quite different, or they may vanish."]}, "run_times": {"this_property": ["HSE06 single point with band energies, 2 runs (20 atoms, 24 k-points, bands at 5 k-points, spin-polarised): 19 to 25 min each on 16 vCPUs (Intel Xeon).", "PBEsol+U single point, 2 runs (20 atoms, 8 k-points, spin-polarised): 18 to 30 s each on 4 vCPUs (Intel Xeon).", "PBEsol+U search for the lowest filling of the orbitals (20 atoms, 8 k-points, spin-polarised, light settings): 70 s on 4 vCPUs (Intel Xeon).", "r²SCAN single point with independent-particle optics, 2 runs (20 atoms, 160 k-points, spin-polarised): 9.7 min (1 k-point for the optics, 71 empty bands) and 23 min (106 empty bands, k·p interpolation between the k-points) on 16 vCPUs (Intel Xeon).", "Together these used 21 vCPU-hours."]}}